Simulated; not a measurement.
{"formula": "Ba4Ag3Ge20", "space_group": "Pm-3n", "property": "sound speeds, the Debye temperature, and rough estimates of the thermal conductivity", "method": {"name": "Christoffel's equation for sound, starting from the crystal as relaxed in optB88-vdW", "program": "VASP 6.6.1", "in_general": "The elastic constants, from strained cells in the ground state's own method, give the speeds and the Debye temperature. Cahill's model gives the conductivity of a glass, and Slack's formula a rough one for the crystal, with no scattering calculated and the anharmonicity guessed from Poisson's ratio. In our test on 51 measured crystals, with r²SCAN's elastic constants, Slack's was typically off by a factor of 2.6, either way. The ground state's own program gives the stresses. Our own scripts fit the elastic constants to them, and apply the published formulas."}, "values": {"longitudinal_sound_speed_of_a_polycrystal_in_km/s": null, "shear_sound_speed_of_a_polycrystal_in_km/s": null, "Debye_mean_of_the_sound_speeds_in_km/s": null, "highest_sound_speed_in_any_direction_in_km/s": null, "lowest_sound_speed_in_any_direction_in_km/s": null, "acoustic_impedance_of_a_polycrystal_in_MRayl": null, "Debye_temperature_from_the_elastic_constants_in_K": null, "least_lattice_thermal_conductivity_at_300_K_by_Cahill's_model_in_W/(m_K)": null, "lattice_thermal_conductivity_at_300_K_by_Slack's_formula_in_W/(m_K)": null}, "structure": {"cell": {"a": 10.972}, "sites": [["Ba", "2a", 0, 0, 0], ["Ba", "6c", 0.25, 0, 0.5], ["Ag", "6d", 0.25, 0.5, 0], ["Ge", "16i", 0.1829, 0.1829, 0.1829], ["Ge", "24k", 0, 0.1152, 0.3081]], "relaxed_in": "optB88-vdW", "starting_structure": "a calculated one from the Materials Project"}, "notes_on_the_results": {"notes": ["Sound, from the elastic constants by VASP's optB88-vdW: not settled, since a strained cell's calculation failed."]}, "run_times": {"this_calculation": ["The learned potential PET-OMat, finite-difference Hessian to precondition DFT's relaxation (54 atoms): 19 s on 4 vCPUs (AMD EPYC).", "VASP, optB88-vdW relaxation in a fixed cell for the elastic constants, unfinished (54 atoms, 6×6×6 k-mesh): 10 h on 32 vCPUs (AMD EPYC).", "Together these used 320 vCPU-hours."]}}